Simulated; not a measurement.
{"material": "HfAl₃ on ZnSe(001)", "family": "metallic compounds on III–V and II–VI semiconductors", "design": {"semiconductor": "ZnSe", "face": "(001)", "contact": "HfAl3"}, "name": "HfAl₃ on ZnSe(001)", "semiconductor": "ZnSe", "semiconductor_face": "(001)", "contact": "HfAl3", "contact_structure": "D0₂₃", "contact_space_group": "I4/mmm", "spin": "none, so any magnetic order is left out", "terminating_element": null, "segregated_element": null, "method": "Periodic cells of alternating semiconductor and contact, each with two interfaces and its own orientation of the contact, which takes the strain. The learned potential PET-MAD chose each cell's endings and arrangement. Our DFT code then relaxed all but the semiconductor's middle in r²SCAN (PAW, 480 eV). A barrier joins r²SCAN's Fermi level to the bulk's HSE06 band edges through the electrostatic potential in that middle, with spin–orbit coupling in the valence edge. It and the interface energy are means of the cell's two interfaces. The interface energy is against the bulk semiconductor and the strained contact, whose strain energy is the learned potential's, at the chemical potentials given, which are in the middle of any range that is left free, and against the pure element for any added atoms. That with no reservoir has each cell at the potentials that favour it least, of those that the two crystals allow. A relaxation has settled once its forces are under 0.12 eV/Å and the next step promises under 0.03 eV, or once they are under 0.35 eV/Å and two steps have gained under 0.03 eV.", "check_against_measurements": {"summary": "This method failed its comparison with measurements on such contacts. Against 47 published barriers of cleanly laid contacts on III–V crystals, nearly all pure metals and two on an antimony-covered face, it was 0.30 eV off (root mean square), and 0.19 eV too low on average. The difference between two contacts on one crystal was 0.22 eV off, which is worse than the 0.17 eV of predicting none, though the difference between two semiconductors under one metal did beat that. These compounds, the ordered alloys and interface energies are unchecked. So these values are this method's, and aren't known to be a real contact's.", "properties": {}}, "notes": ["with one cell, the barrier is that of the arrangement found, and another search could give a different one", "every interface is clean and at 0 K; the search lets the outer 3 to 4 Å of each crystal mix, which for a reactive metal can take up most or all of the contact, as that may be only 11 Å thick", "the search is short and can miss the lowest arrangement, and the barriers have no image lowering or band bending", "the k-mesh is shifted to leave out the zone's centre, so states at a band's very edge aren't sampled; a negative barrier means that the Fermi level lies in the band, and its size is rough", "VASP supplied the band edges' small steps from the k-mesh to the true extrema, and the spin–orbit shift", "the comparison with measurements above has no II–VI crystal; in a separate one, electron barriers on ZnS, ZnTe and CdTe were nearly 0.4 eV too low"], "caution": "Some of these results are doubtful; see the notes after them.", "electron_barrier_eV": 0.59, "hole_barrier_eV": 1.7, "hse06_band_gap_eV": 2.29, "interface_energy_J_per_m2": 0.72, "interface_energy_with_no_reservoir_J_per_m2": 1.43, "values_are": "means over the cells", "cells_without_a_result": 0, "barrier_standard_error_eV": 0.14, "barrier_standard_error_is": "from the 0.14 eV by which such a contact's cells usually scatter", "chemical_potentials_against_the_elements_eV": {"Zn": -0.85, "Se": -0.85, "Hf": -0.88, "Al": -0.29}, "cells": [{"contact_face": "(001)", "contact_strains_percent": [0.8, 0.8], "area_angstrom2": 64.2, "formula": "Al40Hf16Se36Zn32", "electron_barrier_eV": 0.59, "hole_barrier_eV": 1.7, "interface_energy_J_per_m2": 0.72, "k_mesh": [4, 4, 1], "largest_force_eV_per_angstrom": 0.024, "relaxation_settled": true, "thickest_mixed_layer_angstrom": 0.0, "contact_atoms": 56, "contact_atoms_over_3.6_angstrom_from_the_semiconductors": 40, "structure_from_the_learned_potential": {"lattice_angstrom": [[8.015, 0.0, 0.0], [0.0, 8.015, 0.0], [1.994, 1.997, 39.71]], "species": ["Al", "Al", "Al", "Al", "Al", "Al", "Al", "Al", "Al", "Al", "Al", "Al", "Hf", "Hf", "Hf", "Hf", "Se", "Se", "Se", "Se", "Zn", "Zn", "Zn", "Zn", "Se", "Se", "Se", "Se", "Zn", "Zn", "Zn", "Zn", "Se", "Se", "Se", "Se", "Zn", "Zn", "Zn", "Zn", "Se", "Se", "Se", "Se", "Zn", "Zn", "Zn", "Zn", "Se", "Se", "Se", "Se", "Zn", "Zn", "Zn", "Zn", "Se", "Se", "Se", "Se", "Zn", "Zn", "Zn", "Zn", "Se", "Se", "Se", "Se", "Zn", "Zn", "Zn", "Zn", "Se", "Se", "Se", "Se", "Zn", "Zn", "Zn", "Zn", "Se", "Se", "Se", "Se", "Hf", "Hf", "Hf", "Hf", "Al", "Al", "Al", "Al", "Al", "Al", "Al", "Al", "Al", "Al", "Al", "Al", "Al", "Al", "Al", "Al", "Hf", "Hf", "Hf", "Hf", "Al", "Al", "Al", "Al", "Al", "Al", "Al", "Al", "Hf", "Hf", "Hf", "Hf", "Al", "Al", "Al", "Al"], "cartesian_positions_angstrom": [[6.016, 8.018, -15.615], [2.008, 8.018, -15.615], [6.016, 4.011, -15.615], [2.008, 4.011, -15.615], [0.005, 2.009, -15.614], [0.005, 6.016, -15.614], [4.012, 2.009, -15.614], [4.012, 6.016, -15.614], [6.02, 2.005, -13.725], [2.013, 6.013, -13.725], [2.013, 2.005, -13.725], [6.02, 6.013, -13.725], [0.009, 4.011, -13.356], [0.009, 8.018, -13.356], [4.016, 8.018, -13.356], [4.016, 4.011, -13.357], [0.003, 6.013, -11.387], [0.002, 2.006, -11.387], [4.01, 6.013, -11.387], [4.01, 2.006, -11.387], [2.007, 6.012, -9.903], [6.014, 2.005, -9.902], [2.007, 2.005, -9.903], [6.014, 6.013, -9.903], [2.005, 4.009, -8.513], [2.006, 8.016, -8.513], [6.013, 4.01, -8.512], [6.012, 8.016, -8.512], [8.017, 4.008, -7.08], [4.008, 4.009, -7.08], [0.002, 0.002, -7.08], [4.009, 0.002, -7.08], [4.008, 6.011, -5.677], [4.007, 2.005, -5.676], [-0.001, 6.012, -5.677], [-0.0, 2.004, -5.676], [6.011, 2.004, -4.25], [6.011, 6.011, -4.25], [2.004, 2.004, -4.25], [2.004, 6.011, -4.25], [6.011, 4.007, -2.834], [6.011, 8.014, -2.834], [2.004, 4.007, -2.834], [2.004, 8.014, -2.834], [0.0, 8.014, -1.417], [0.0, 4.007, -1.417], [4.007, 8.014, -1.417], [4.007, 4.007, -1.417], [0.0, 2.004, 0.0], [0.0, 6.011, 0.0], [4.007, 2.004, 0.0], [4.007, 6.011, 0.0], [2.004, 6.011, 1.417], [2.004, 2.004, 1.417], [6.011, 6.011, 1.417], [6.011, 2.004, 1.417], [2.004, 8.014, 2.834], [2.004, 4.007, 2.834], [6.011, 8.014, 2.834], [6.011, 4.007, 2.834], [4.007, 4.007, 4.25], [4.007, 8.014, 4.25], [0.0, 4.007, 4.25], [0.0, 0.0, 4.25], [4.005, 6.011, 5.677], [4.005, 2.003, 5.677], [-0.003, 6.01, 5.675], [-0.003, 2.004, 5.676], [2.001, 2.003, 7.08], [2.001, 6.01, 7.079], [6.009, 6.01, 7.08], [6.009, 2.002, 7.08], [2.002, 4.006, 8.513], [2.002, -0.002, 8.513], [6.007, 4.006, 8.514], [6.006, -0.002, 8.514], [4.004, 4.008, 9.904], [-0.002, 4.009, 9.902], [4.004, 0.002, 9.904], [-0.002, 0.001, 9.902], [8.009, 6.013, 11.386], [4.002, 2.006, 11.387], [4.002, 6.013, 11.386], [-0.005, 2.005, 11.386], [1.996, 6.008, 13.36], [6.004, 6.009, 13.36], [1.996, 2.001, 13.36], [6.004, 2.001, 13.36], [4.001, 4.005, 13.73], [4.001, 8.013, 13.73], [8.008, 8.012, 13.73], [8.008, 4.005, 13.731], [3.998, 6.009, 15.615], [3.998, 2.002, 15.615], [8.005, 6.009, 15.615], [8.005, 2.002, 15.615], [6.004, -0.003, 15.616], [1.997, -0.003, 15.616], [6.004, 4.004, 15.616], [1.997, 4.004, 15.616], [6.005, 6.006, 17.758], [6.005, 1.999, 17.758], [1.998, 6.006, 17.758], [1.998, 1.999, 17.758], [-0.006, 4.002, 17.829], [-0.006, 8.009, 17.829], [4.002, 4.002, 17.829], [4.002, 8.009, 17.829], [3.999, 6.005, 19.856], [3.999, 1.998, 19.856], [8.007, 6.005, 19.856], [8.007, 1.998, 19.856], [6.004, 8.009, 19.857], [6.004, 4.001, 19.857], [1.997, 8.009, 19.857], [1.997, 4.001, 19.857], [4.005, 8.009, 21.883], [4.005, 4.002, 21.883], [-0.002, 8.009, 21.883], [-0.002, 4.002, 21.883], [6.008, 6.005, 21.955], [6.008, 1.998, 21.955], [2.001, 6.005, 21.955], [2.001, 1.998, 21.955]]}, "structure_relaxed_in_r2scan": {"lattice_angstrom": [[8.015, 0.0, 0.0], [0.0, 8.015, 0.0], [1.993, 1.997, 39.702]], "species": ["Al", "Al", "Al", "Al", "Al", "Al", "Al", "Al", "Al", "Al", "Al", "Al", "Hf", "Hf", "Hf", "Hf", "Se", "Se", "Se", "Se", "Zn", "Zn", "Zn", "Zn", "Se", "Se", "Se", "Se", "Zn", "Zn", "Zn", "Zn", "Se", "Se", "Se", "Se", "Zn", "Zn", "Zn", "Zn", "Se", "Se", "Se", "Se", "Zn", "Zn", "Zn", "Zn", "Se", "Se", "Se", "Se", "Zn", "Zn", "Zn", "Zn", "Se", "Se", "Se", "Se", "Zn", "Zn", "Zn", "Zn", "Se", "Se", "Se", "Se", "Zn", "Zn", "Zn", "Zn", "Se", "Se", "Se", "Se", "Zn", "Zn", "Zn", "Zn", "Se", "Se", "Se", "Se", "Hf", "Hf", "Hf", "Hf", "Al", "Al", "Al", "Al", "Al", "Al", "Al", "Al", "Al", "Al", "Al", "Al", "Al", "Al", "Al", "Al", "Hf", "Hf", "Hf", "Hf", "Al", "Al", "Al", "Al", "Al", "Al", "Al", "Al", "Hf", "Hf", "Hf", "Hf", "Al", "Al", "Al", "Al"], "cartesian_positions_angstrom": [[6.017, 8.016, -15.639], [2.01, 8.016, -15.639], [6.017, 4.008, -15.639], [2.01, 4.008, -15.639], [0.005, 2.005, -15.604], [0.005, 6.012, -15.604], [4.013, 2.005, -15.604], [4.013, 6.012, -15.604], [6.017, 2.005, -13.711], [2.009, 6.012, -13.711], [2.009, 2.005, -13.711], [6.017, 6.012, -13.711], [0.006, 4.008, -13.326], [0.006, 8.016, -13.326], [4.013, 8.016, -13.326], [4.013, 4.008, -13.326], [0.003, 6.012, -11.369], [0.003, 2.005, -11.369], [4.01, 6.012, -11.369], [4.01, 2.005, -11.369], [2.007, 6.011, -9.92], [6.014, 2.004, -9.92], [2.007, 2.004, -9.92], [6.014, 6.012, -9.92], [2.005, 4.008, -8.508], [2.005, 8.015, -8.508], [6.012, 4.008, -8.508], [6.012, 8.015, -8.508], [8.016, 4.008, -7.09], [4.009, 4.008, -7.09], [0.001, 0.0, -7.09], [4.009, 0.0, -7.09], [4.008, 6.011, -5.669], [4.008, 2.004, -5.669], [0.0, 6.011, -5.669], [0.0, 2.004, -5.669], [6.011, 2.004, -4.25], [6.011, 6.011, -4.25], [2.004, 2.004, -4.25], [2.004, 6.011, -4.25], [6.011, 4.007, -2.834], [6.011, 8.014, -2.834], [2.004, 4.007, -2.834], [2.004, 8.014, -2.834], [0.0, 8.014, -1.417], [0.0, 4.007, -1.417], [4.007, 8.014, -1.417], [4.007, 4.007, -1.417], [0.0, 2.004, 0.0], [0.0, 6.011, 0.0], [4.007, 2.004, 0.0], [4.007, 6.011, 0.0], [2.004, 6.011, 1.417], [2.004, 2.004, 1.417], [6.011, 6.011, 1.417], [6.011, 2.004, 1.417], [2.004, 8.014, 2.834], [2.004, 4.007, 2.834], [6.011, 8.014, 2.834], [6.011, 4.007, 2.834], [4.007, 4.007, 4.25], [4.007, 8.014, 4.25], [0.0, 4.007, 4.25], [0.0, 0.0, 4.25], [4.006, 6.011, 5.67], [4.006, 2.003, 5.67], [-0.001, 6.011, 5.67], [-0.001, 2.004, 5.67], [2.002, 2.003, 7.091], [2.002, 6.01, 7.091], [6.01, 6.01, 7.091], [6.009, 2.003, 7.091], [2.002, 4.006, 8.51], [2.002, -0.001, 8.51], [6.009, 4.006, 8.51], [6.009, -0.001, 8.51], [4.005, 4.007, 9.924], [-0.002, 4.007, 9.924], [4.005, -0.0, 9.924], [-0.002, -0.001, 9.924], [8.011, 6.01, 11.372], [4.004, 2.003, 11.372], [4.004, 6.01, 11.372], [-0.004, 2.003, 11.372], [1.999, 6.008, 13.329], [6.007, 6.008, 13.329], [1.999, 2.0, 13.329], [6.007, 2.0, 13.329], [4.003, 4.004, 13.716], [4.003, 8.011, 13.716], [8.01, 8.011, 13.717], [8.01, 4.004, 13.717], [4.002, 6.007, 15.61], [4.002, 2.0, 15.61], [8.01, 6.008, 15.61], [8.01, 2.0, 15.61], [6.006, -0.004, 15.645], [1.999, -0.004, 15.645], [6.006, 4.004, 15.645], [1.999, 4.004, 15.645], [6.006, 6.007, 17.736], [6.006, 2.0, 17.736], [1.998, 6.007, 17.736], [1.998, 2.0, 17.736], [-0.005, 4.003, 17.817], [-0.005, 8.01, 17.818], [4.002, 4.003, 17.817], [4.002, 8.01, 17.817], [4.001, 6.006, 19.856], [4.001, 1.999, 19.856], [8.009, 6.006, 19.856], [8.009, 1.999, 19.856], [6.006, 8.01, 19.851], [6.006, 4.003, 19.851], [1.998, 8.01, 19.851], [1.998, 4.003, 19.851], [4.002, 8.01, 21.89], [4.002, 4.002, 21.89], [-0.006, 8.01, 21.89], [-0.005, 4.002, 21.89], [6.006, 6.006, 21.972], [6.006, 1.999, 21.972], [1.998, 6.006, 21.972], [1.998, 1.999, 21.972]]}}], "notes_on_the_results": {"notes": ["in cell 1 the two interfaces together are rich in the semiconductor's anions, as the search could choose among a face's endings and add atoms; a real contact with fewer to draw on could have another barrier", "the search could add or remove atoms at the chemical potentials given, as if from a reservoir, and the interface energy includes what that gained; had the two crystals been their only source, with pure elements left over, the same cells would give 1.43 J/m², or less if those elements reacted in turn", "the calculated gap is 0.2 to 0.4 eV narrower than the measured one"]}, "run_times": ["structure search with the learned potential PET-MAD, 2 runs (124 to 176 atoms): 841 to 979 s each on 16 vCPUs (AMD EPYC).", "r²SCAN relaxation in our DFT code (124 atoms): 148 s on 16 vCPUs (Intel Xeon).", "r²SCAN single point in our DFT code (124 atoms): 703 s on 16 vCPUs (AMD EPYC)."]}